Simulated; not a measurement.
{"what": "The least recoil energy that knocks SiCl off a surface, as in sputtering and in the ion step of plasma atomic layer etching", "surface": "Si(110), with one H on each top Si atom, then modified (added HCl: 1 in the cell, or 0.8 per nm²)", "kick": "It's given to the group SiCl, led by its Si, along the outward normal. All its atoms get the same velocity, whereas a real collision usually hits one. Of a recoil of the Si alone, only 44% would be the motion of the group as a whole, so its threshold could be quite different.", "series": "Other records change the material, its ending, the modifier, its coverage, the kicked atoms or the angle.", "method": "Born–Oppenheimer molecular dynamics in plane-wave PAW DFT, with r²SCAN in VASP, a cutoff of 400 eV and no dipole correction. It has a shifted 2×2 mesh, Gaussian smearing of 0.08 eV, whose free energy it follows, and the PAW files Cl, H and Si.", "search": "The kicked atoms are given one common velocity, and the rest start still, at 0 K. Velocity Verlet moves them on VASP's forces, with no thermostat and a time step that keeps each move under about 0.1 Å. As bonds stretch, the electrons are solved again from spin-polarised starts, and a lower state is taken. A trial near the threshold then goes back to about where that state became the lower. The energy that it still gains is added to the outward motion of the kicked atoms and their ligands. A trial ends once the leading atom has turned back, or has come clear, with whatever it carries, by 2.5 Å more than the covalent radii's sum and at least 4 Å, or by 0.8 Å less once it's over the whole slab and pulled by under 0.2 eV/Å. One that does neither in 1.6 ps or 700 steps, or that nears the slab's next image, counts as not leaving. One that is clear counts as leaving if it has energy to spare. That is its kinetic energy along the normal, less the binding that remains and the numerical drift of the total energy, of which a hot molecule, or one with atoms that weren't kicked, is charged only its rise's share. The binding comes from the slab and the fragment calculated apart, each neutral and as it stands. Kicks are tried until one that takes it off and one that doesn't lie within 6%. That assumes that a stronger kick never does less, which can fail where the atom runs into others or can take them with it. Where that seemed likely, a weaker kick was tried too.", "limits": "This is one site and one direction, and counts only the first flight. What leaves is taken to be neutral, and the electrons stay in their lowest state that was found. Their total spin is free to change, which a real flight may be too quick for, and would then cost more. There are no vibrations, which would spread the threshold, and no spin–orbit coupling, which would lower it for a heavy open-shell atom. It isn't the ion energy at which sputtering begins, since an ion passes on only part of its energy, and that has to be turned outwards.", "check_against_measurements": "Three thresholds in r²SCAN were checked against electron-beam damage. A threshold's largest part is the energy to free an atom, which was checked by 24 elements' cohesive energies, without zero-point or spin–orbit terms. In r²SCAN those are a mean of 0.36 eV (6%) off, and the differences between elements 0.51 eV (25%), of which 94% have the right sign. The three thresholds meet the marks that were set beforehand, but those differences miss theirs, of 20%, so a comparison between elemental solids is rough. Si's own cohesive energy is 4.67 eV, 0.2% over its sublimation enthalpy at 298 K (CODATA, 1989). Its bonds to other elements weren't checked.", "slab": "ClH₂₅Si₆₀, over 125 Å². The slab was cut from the bulk crystal, with 5 atomic layers and an H-capped back. The lowest layer and its H are held. The modified layer is the lowest, in r²SCAN+rVV10 in our DFT code, of those that learned potentials proposed after 4,057 trial structures. A plasma leaves a layer that is less ordered, and often thicker. Its lattice is r²SCAN+rVV10's, from our DFT code. Its free atoms were relaxed in r²SCAN in VASP, to a largest force of 0.02 eV/Å.", "threshold_in_r²SCAN": {"eV": 10.3, "between_eV": [10.12, 10.49], "found": "as the middle of those two kicks, to within 1.8%", "the_Si_leaves_just_above_it_as": "SiCl", "ratio_to_the_frozen_removal_energy": 1.55}, "the_kicked_atoms": {"about": "In r²SCAN, before the kick. Bonds are judged by distance, up to 1.25 times the covalent radii's sum, but none is counted between a compound's cations, and only one for an H on a non-metal. Bader's charges scatter by about 0.1 e between like atoms, and divide a bond between the host's own atoms unreliably.", "kicked_mass_Da": 63.5, "depth_of_the_Si_under_the_highest_atom_Å": 2.59, "bonds_to_the_rest_Å": {"Si–Si": [2.34, 2.34, 2.35]}, "bonds_within_the_group_Å": {"Si–Cl": [2.09]}, "Bader_charges_e": {"the_kicked_Si": 0.57, "the_whole_group": -0.18, "mean_of_the_atoms_that_hold_it": {"Si": 0.48}}, "the_slab's_gap_on_these_k_points_eV": 2.14}, "frozen_removal_energy": {"about": "The energy to take the kicked atoms far away with every atom frozen, theirs and the slab's, as single points on the r²SCAN structure. The slab and the free atoms are each neutral, and each the lowest that a few starting spins led to. The other methods start from r²SCAN's electronic states, and only rVV10 has long-range dispersion. Nothing relaxes, so it's more than a desorption energy.", "eV": {"r²SCAN": 6.64, "r²SCAN+rVV10": 6.9, "PBEsol": 6.62, "RPBE": 5.7, "HSE06": 6.65}, "the_methods": "agree that it costs energy", "spread_eV": 1.2, "spread_%_of_r²SCAN's": 18.0, "moments_in_r²SCAN_μB": {"free SiCl": 1, "the slab that is left": 1.0}}, "trials_in_r²SCAN": [{"kick_eV": 9.597, "outcome": "the Si turned back", "after_fs": 145, "steps_calculated": 78, "highest_rise_of_the_group's_centre_Å": 3.04, "gained_by_changes_of_spin_state_eV": 0.03, "drift_of_the_total_energy_%_of_the_kick": 0.2}, {"kick_eV": 10.12, "outcome": "the Si turned back", "after_fs": 179, "steps_calculated": 86, "highest_rise_of_the_group's_centre_Å": 3.4, "drift_of_the_total_energy_%_of_the_kick": 0.8}, {"kick_eV": 10.49, "outcome": "SiCl leaves", "after_fs": 186, "steps_calculated": 106, "highest_rise_of_the_group's_centre_Å": 4.04, "kinetic_energy_along_the_normal_eV": 0.15, "binding_that_remains_eV": 0.08, "spare_eV": 0.05, "gained_by_changes_of_spin_state_eV": 0.01, "drift_of_the_total_energy_%_of_the_kick": 0.5}, {"kick_eV": 11.07, "outcome": "SiCl leaves", "after_fs": 165, "steps_calculated": 94, "highest_rise_of_the_group's_centre_Å": 4.49, "kinetic_energy_along_the_normal_eV": 0.75, "binding_that_remains_eV": 0.05, "spare_eV": 0.7, "gained_by_changes_of_spin_state_eV": 0.02, "drift_of_the_total_energy_%_of_the_kick": 0.1}, {"kick_eV": 12.0, "outcome": "SiCl leaves", "after_fs": 115, "steps_calculated": 68, "highest_rise_of_the_group's_centre_Å": 4.28, "kinetic_energy_along_the_normal_eV": 1.98, "binding_that_remains_eV": 0.14, "spare_eV": 1.82, "gained_by_changes_of_spin_state_eV": 0.03, "drift_of_the_total_energy_%_of_the_kick": 0.2}], "the_slowest_flight_that_left": {"about": "In r²SCAN, after the kick of 10.49 eV. The rise, the kinetic energy and the pull are along the normal, for the centre of mass of the kicked atoms with any ligands that hung on them, less any that have broken away. Their moment is that within the PAW spheres, which hold only part of it.", "columns": ["fs", "rise_Å", "kinetic_energy_eV", "the_cell's_potential_energy_eV", "pull_back_eV_per_Å", "moment_μB"], "rows": [[9.31, 0.52, 9.59, 0.85, 3.02, 0.0], [19.17, 1.02, 7.77, 2.3, 3.96, 0.0], [31.51, 1.58, 5.52, 4.17, 4.05, 0.0], [43.43, 2.02, 3.76, 5.55, 3.8, 0.0], [61.0, 2.54, 2.19, 6.98, 2.39, 0.0], [83.0, 3.02, 1.08, 7.88, 2.18, 0.0], [120.4, 3.51, 0.31, 8.41, 0.44, 0.22], [182.0, 4.01, 0.15, 7.33, 0.14, 0.32]], "hardest_pull_eV_per_Å": 4.09, "at_a_rise_of_Å": 1.34, "as_SiCl_comes_clear": {"angle_from_the_normal_deg": 62, "kinetic_energy_of_its_sideways_motion_eV": 0.52, "kinetic_energy_of_its_rotation_and_vibration_eV": 0.54, "kinetic_energy_of_the_slab_eV": 2.0, "largest_move_of_an_atom_of_the_slab_Å": 1.19}}, "tests_of_the_method": {"The frozen removal energy in r²SCAN on a Γ-centred 3×3 mesh": {"eV": 6.63, "difference_eV": -0.01, "difference_%": -0.2}}, "structure": {"about": "In Å, with atoms counted from 0.", "cell": [[11.531, 0.0, 0.0], [0.0, 10.872, 0.0], [0.0, 0.0, 25.4]], "symbols": ["Si", "Si", "Si", "Si", "Si", "Si", "Si", "Si", "Si", "Si", "Si", "Si", "H", "H", "H", "H", "H", "H", "H", "H", "H", "H", "H", "H", "Si", "Si", "Si", "Si", "Si", "Si", "Si", "Si", "Si", "Si", "Si", "Si", "Si", "Si", "Si", "Si", "Si", "Si", "Si", "Si", "Si", "Si", "Si", "Si", "Si", "Si", "Si", "Si", "Si", "Si", "Si", "Si", "Si", "Si", "Si", "Si", "Si", "Si", "Si", "Si", "Si", "Si", "Si", "Si", "Si", "Si", "Si", "Si", "H", "H", "H", "H", "H", "H", "H", "H", "H", "H", "H", "H", "Cl", "H"], "positions": [[9.609, 4.077, 3.214], [9.609, 9.513, 3.214], [1.922, 4.077, 3.214], [1.922, 9.513, 3.214], [5.766, 4.077, 3.214], [5.766, 9.513, 3.214], [7.687, 0.0, 3.214], [7.687, 5.436, 3.214], [0.0, 0.0, 3.214], [0.0, 5.436, 3.214], [3.844, 0.0, 3.214], [3.844, 5.436, 3.214], [9.609, 3.203, 2.0], [9.609, 8.639, 2.0], [1.922, 3.203, 2.0], [1.922, 8.639, 2.0], [5.766, 3.203, 2.0], [5.766, 8.639, 2.0], [7.687, 0.874, 2.0], [7.687, 6.31, 2.0], [0.0, 0.874, 2.0], [0.0, 6.31, 2.0], [3.844, 0.874, 2.0], [3.844, 6.31, 2.0], [0.003, 6.795, 5.136], [0.005, 1.358, 5.125], [3.844, 6.795, 5.128], [3.844, 1.358, 5.131], [7.685, 6.796, 5.136], [7.684, 1.358, 5.125], [9.61, 2.71, 5.11], [9.609, 8.15, 5.126], [1.924, 2.721, 5.131], [1.926, 8.154, 5.129], [5.765, 2.721, 5.13], [5.763, 8.154, 5.129], [1.93, 9.502, 7.055], [1.923, 4.088, 7.046], [5.76, 9.502, 7.056], [5.766, 4.088, 7.046], [9.61, 9.51, 7.042], [9.61, 4.086, 7.002], [-0.001, 5.441, 7.064], [0.008, -0.015, 7.034], [3.844, 5.447, 7.054], [3.844, 0.004, 7.056], [7.691, 5.442, 7.065], [7.682, -0.015, 7.034], [3.845, 1.383, 8.966], [3.845, 6.786, 8.99], [7.676, 1.355, 8.935], [7.702, 6.781, 9.008], [0.015, 1.355, 8.935], [-0.011, 6.781, 9.008], [1.917, 8.145, 8.984], [1.915, 2.733, 8.963], [5.773, 8.145, 8.984], [5.776, 2.734, 8.963], [9.611, 8.154, 8.967], [9.611, 2.672, 8.856], [5.802, 4.071, 10.892], [5.762, 9.54, 10.881], [9.611, 4.879, 12.074], [9.611, 9.58, 10.836], [1.889, 4.071, 10.892], [1.929, 9.539, 10.881], [3.845, 10.887, 10.87], [3.846, 5.385, 10.883], [7.677, 10.894, 10.864], [7.592, 5.599, 11.053], [0.014, 10.893, 10.864], [0.099, 5.599, 11.053], [5.773, 3.175, 12.086], [5.75, 8.704, 12.116], [9.611, 3.408, 12.277], [1.941, 8.704, 12.116], [3.846, 6.257, 12.096], [7.708, 0.9, 12.071], [7.063, 6.627, 11.997], [-0.017, 0.9, 12.071], [0.628, 6.627, 11.997], [9.611, 3.57, 10.042], [1.918, 3.175, 12.086], [3.845, 11.751, 12.088], [9.611, 8.428, 12.582], [9.611, 5.493, 13.43]], "held_atoms": [0, 1, 2, 3, 4, 5, 6, 7, 8, 9, 10, 11, 12, 13, 14, 15, 16, 17, 18, 19, 20, 21, 22, 23], "kicked_atoms": [63, 84], "direction_of_the_kick": [0, 0, 1], "moves_of_over_0.2_Å_by_the_end_of_the_trial_at_10.49_eV": {"Si 41": [0.0, -0.18, 0.38], "Si 42": [-0.03, -0.14, 0.15], "Si 46": [0.06, -0.1, 0.18], "Si 48": [0.0, -0.12, 0.2], "Si 50": [-0.07, -0.13, 0.21], "Si 52": [0.05, -0.06, 0.19], "Si 55": [0.08, -0.02, 0.19], "Si 57": [-0.06, -0.04, 0.19], "Si 59": [-0.03, -0.13, 0.42], "Si 61": [-0.09, -0.19, 0.19], "Si 62": [0.0, 0.11, 0.2], "Si 63": [0.06, 0.72, 4.02], "Si 65": [0.08, -0.18, 0.22], "Si 66": [0.0, -0.04, 0.25], "Si 68": [-0.13, -0.16, 0.27], "Si 70": [-0.14, -0.62, -0.23], "H 73": [-0.15, -0.24, 0.14], "H 74": [0.01, 0.15, 0.4], "H 75": [0.06, -0.21, 0.2], "H 77": [-0.24, -0.06, 0.2], "H 79": [-0.72, -0.93, -0.18], "H 81": [-0.05, -0.14, 0.43], "H 83": [0.03, -0.01, 0.23], "Cl 84": [-0.05, 2.74, 4.06], "H 85": [0.01, 0.29, 0.11]}}, "run_times": ["r²SCAN relaxation in VASP (86 atoms): 280 s on 32 vCPUs (Intel Xeon).", "single point in VASP (r²SCAN), 7 runs (84 to 86 atoms): 67 to 746 s each on 32 vCPUs (AMD EPYC, Intel Xeon).", "single points of a free atom or molecule in VASP, in several spin states (r²SCAN), 4 runs (2 atoms): 41 to 47 s each on 16 vCPUs (AMD EPYC, Intel Xeon).", "a leg of a r²SCAN trajectory in VASP, 11 runs (86 atoms): 963 to 4,663 s each on 32 vCPUs (AMD EPYC, Intel Xeon).", "single points in VASP (r²SCAN, r²SCAN+rVV10, PBEsol, RPBE), 2 runs (84 to 86 atoms): 122 to 301 s each on 32 vCPUs (AMD EPYC).", "single points of a free atom or molecule in VASP, in several spin states (r²SCAN, r²SCAN+rVV10, PBEsol, RPBE) (2 atoms): 77 s on 16 vCPUs (Intel Xeon).", "r²SCAN single point in VASP, with Bader's charges by critic2 (86 atoms): 106 s on 32 vCPUs (Intel Xeon).", "single points in VASP (r²SCAN, HSE06), 2 runs (84 to 86 atoms): 688 to 2,016 s each on 32 vCPUs (AMD EPYC).", "single points of a free atom or molecule in VASP, in several spin states (r²SCAN, HSE06) (2 atoms): 72 s on 16 vCPUs (AMD EPYC)."]}